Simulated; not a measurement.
{"formula": "BaIF", "space_group": "P4/nmm", "property": "electric field gradients and quadrupole couplings", "method": {"name": "r²SCAN+rVV10", "program": "dft", "known_error": "In our tests on 74 crystals, 83 quadrupole couplings of various elements lay typically 10% from the measured ones, and within 25% four times in five, though small ones can be far off."}, "notes": ["The gradients are for atoms at rest. Vzz is the tensor's principal value of largest size. A coupling is the size of eQVzz/h, for the isotope's tabulated quadrupole moment Q (Stone, IAEA, INDC(NDS)-0833, 2021).", "Spin–orbit coupling is left out, which can move the gradients at and beside I. In our tests it moved some heavy elements' by next to nothing, and Bi's in Bi₂Se₃ by over half.", "The remaining notes are on the crystal's structure and ground state.", "The gap of a halide in r²SCAN+rVV10 is typically 25 to 35% too narrow, by our tests.", "With spin–orbit coupling a gap in r²SCAN+rVV10 is usually too narrow, so it needn't be nearer the real one than the gap without."], "structure": {"origin_choice": 2, "cell": {"a": 4.656, "c": 7.885}, "sites": [["Ba", "2c", 0.25, 0.25, 0.1692], ["I", "2c", 0.25, 0.25, 0.6528], ["F", "2a", 0.75, 0.25, 0]], "relaxed_in": "r²SCAN+rVV10", "starting_structure": "a measured one from the Crystallography Open Database"}, "values": {"sites": {"Ba": {"Vzz_1e21_V_per_m2": 6.81, "asymmetry": 0.0, "isotope": "137Ba", "quadrupole_coupling_size_MHz": 38.9, "highest_NQR_line_MHz": 19.4}, "I": {"Vzz_1e21_V_per_m2": -0.6, "asymmetry": 0.0, "Vzz_axis": "along c (towards a neighbouring Ba)", "isotope": "127I", "quadrupole_coupling_size_MHz": 9.97, "highest_NQR_line_MHz": 2.99}, "F": {"Vzz_1e21_V_per_m2": -0.96, "asymmetry": 0.0}}}, "ground_state": {"method": "r²SCAN+rVV10", "program": "dft", "energy_above_hull_meV_per_atom": 0, "magnetic_order": "none"}, "notes_on_the_results": {"notes": ["By Löwdin's projections, I's p orbital along the axis of Vzz holds 1.78 electrons, and the two across it 1.78 each on average. These counts move charge from anions to cations, so they compare only between sites with like neighbours, and to about 0.03 electron. In our tests an imbalance of under 0.2 electron followed the gradient poorly."]}, "run_times": {"this_property": ["r²SCAN+rVV10 single point with electric field gradients (6 atoms, 216 k-points): 9 s on 4 vCPUs (AMD EPYC).", "r²SCAN+rVV10 single point (6 atoms, 216 k-points): 9 s on 4 vCPUs (AMD EPYC).", "Together these used 72 vCPU-seconds."]}}